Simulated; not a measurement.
{"formula": "RuS2", "space_group": "Pa-3", "property": "point defect", "of": {"defect": "As on S's site"}, "method": {"name": "r²SCAN supercell at one k-point, searched from several starting structures in PBEsol, corrected for its size, and set against HSE06's band edges", "program": "VASP 6.6.1, with our DFT code for the band edges and the permittivity, and pydefect 0.10.1 for the correction", "known_error": "Twenty-four acceptors' levels were 0.26 eV from measured ones on average, and mostly too deep; formation energies were 0.5 eV off for Schottky and Frenkel pairs, nearly all in halides, and a like calculation of neutral oxygen vacancies was 0.8 eV off."}, "notes": ["Charges from +1 to −1 were calculated, in a supercell of 48 atoms whose images lie 9.8 Å apart. There, at one mean-value k-point, away from Γ, VASP relaxed six defect structures with PBEsol, and then, with r²SCAN, the best at each charge that the defect held. A relaxation stops, often at its first step in the second functional, once it is predicted to gain under 4 meV more in the first or 8 meV in the second, and that gain is counted. One that runs out of steps may have up to 50 meV left. The size correction (after Kumagai and Oba) uses a static permittivity of 17.5.", "This method can miss carriers that trap themselves on low-spin Co in its oxides, so it may miss one on Ru here, and a shallow level may in truth be deep.", "Only the nearest neighbours are listed, so longer bonds may be left out."], "structure": {"cell": {"a": 5.632}, "sites": [["Ru", "4a", 0, 0, 0], ["S", "8c", 0.3879, 0.3879, 0.3879]], "relaxed_in": "r²SCAN", "starting_structure": "a measured one from the Crystallography Open Database"}, "values": {"host_band_gap_eV": 1.73, "stable_charges": [0, -1], "further_charges_may_be_stable": true, "transition_levels": [{"charges": "0/-1", "above_valence_band_eV": 0.06, "below_conduction_band_eV": 1.68, "kind": "shallow acceptor"}], "formation_energy_with_fermi_level_at_valence_band_top_eV": {"0": 1.99, "-1": 2.05}, "formation_energy_with_fermi_level_in_mid_gap_eV": 1.18, "growth_for_these_energies": {"favours_the_defect": "most", "chemical_potentials_from_elements_at_0_K_eV": {"As": -0.01, "S": -0.33}, "in_equilibrium_with": ["solid RuAsS from the Materials Project"]}}, "ground_state": {"method": "r²SCAN", "program": "our DFT code", "energy_above_hull_meV_per_atom": 0, "magnetic_order": "none"}, "notes_on_the_results": {"notes": ["Aligned by the mean electrostatic potential, HSE06's valence-band top lies 0.64 eV below r²SCAN's, and its conduction-band bottom 0.23 eV above r²SCAN's, whose gap is 0.86 eV with the supercell's settings. Unless it is said below, a deep level stays put while those edges move, so its depth changes by that edge's shift.", "The level (0/−1) is shallow: no deeper state of its hole was found by a search that began in PBEsol, and a hydrogen-like model with a calculated band mass of 1.3 free-electron masses binds it by roughly 0.056 eV.", "At a charge of −1, it has 1 S at 2.26 Å and 3 Ru at 2.40 Å, where S had 1 S at 2.19 Å and 3 Ru at 2.36 Å.", "These further numbers aren't settled. A state at a charge of +1 isn't counted, since a carrier is too loosely held for this method to be trusted on its energy. If it is counted, then by r²SCAN's own states, at +1 and −1, (+1/−1) lies 0.12 eV above the valence-band top. A carrier in a wide orbital is counted from its band edge there, and moves with it from r²SCAN to HSE06. The energy of so spread a hole depends on the cell. At its one k-point, the perfect crystal's highest filled level lies 0.07 eV below the valence-band top.", "The remaining notes are on the crystal's structure and ground state.", "An estimate puts this formula's other structure higher. It rests on a stored DFT result in ABINIT's r²SCAN, shifted by a fit to the scale of our DFT code's r²SCAN. Only the shift depends on a structure that a learned potential relaxed.", "At its size, the gap in r²SCAN is typically 20 to 40% too narrow, by our tests, and can be under half the real one."]}, "run_times": {"this_property": ["Our DFT code, r²SCAN single point (12 atoms, 54 k-points): 6 s on 4 vCPUs (AMD EPYC).", "Our DFT code, HSE06 single point with band energies (12 atoms, 5×5×5 k-mesh, bands at 3 k-points): 54 s on 16 vCPUs (AMD EPYC).", "Our DFT code, r²SCAN single point with band energies (12 atoms, 5×5×5 k-mesh, bands at 4 k-points): 6 s on 4 vCPUs (AMD EPYC).", "Our DFT code, r²SCAN DFPT Γ-point phonons, permittivity and Born charges with their ground state (12 atoms, 128 k-points, further k-points of its own for the field's response): 30 s on 16 vCPUs (AMD EPYC).", "pydefect, finite-size charge corrections, 6 runs: 2 to 3 s each on 4 vCPUs, summing to 15 s.", "Its runs, timed or not, include those on the perfect crystal, and any on an element, but not those behind its hull of competing phases."]}}